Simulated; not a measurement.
{"formula": "FeS2", "space_group": "Pa-3", "property": "formation and cohesive energy", "units": {"formation energy": "eV per atom", "cohesive energy": "eV per atom"}, "notes": ["The measured volume is a single paper's, mostly at room temperature, and other papers' can differ from it by 1 or 2%.", "These energies are for 0 K, without zero-point motion, and without spin–orbit coupling unless their method names it.", "The starting structure is a measured one from the Crystallography Open Database, with 12 atoms in the primitive cell.", "Each ground state has the lowest of a few collinear magnetic orders, which needn't be the real crystal's.", "A method without structure_from relaxed the crystal itself. Its time sums all of its runs on this crystal, with any search of magnetic orders. A method with structure_from starts from that ground state, whose runs its time leaves out, and so does one with relaxed_again_from, which then relaxes the crystal by its own method. Runs on elements and free atoms, which many crystals share, are mostly left out too. Machines differ, so like runs' times can differ severalfold. K-points are counted before symmetry."], "calculated": {"learned potentials": [{"method": "MACE-MPA-0 (a learned potential that was trained on PBE), at its own relaxed structure and not DFT's", "program": "UPET 0.3.1; MACE 0.3.16; ASE 3.30", "values": {"formation energy": -0.471}, "vCPU_hours": 0.52, "longest_run": "The learned potentials MACE-MPA-0, PET-MAD, PET-OMat and PET-OMATPES, relaxation in each (32 atoms): 1.9 min on 4 vCPUs (AMD EPYC)", "time_is_shared_with": ["PET-OMATPES", "PET-OMat"]}, {"method": "PET-OMat (a learned potential that was trained on PBE), at its own relaxed structure and not DFT's", "program": "UPET 0.3.1; MACE 0.3.16; ASE 3.30", "values": {"formation energy": -0.505}, "vCPU_hours": 0.52, "longest_run": "The learned potentials MACE-MPA-0, PET-MAD, PET-OMat and PET-OMATPES, relaxation in each (32 atoms): 1.9 min on 4 vCPUs (AMD EPYC)", "time_is_shared_with": ["PET-OMATPES", "MACE-MPA-0"]}, {"method": "PET-OMATPES (a learned potential that was trained on r²SCAN), at its own relaxed structure and not DFT's", "program": "UPET 0.3.1; MACE 0.3.16; ASE 3.30", "notes": ["In our tests against r²SCAN, PET-OMATPES's formation energies were typically 0.1 eV too high for each Fe (with a scatter of 0.15)."], "values": {"formation energy": -0.5}, "vCPU_hours": 0.52, "longest_run": "The learned potentials MACE-MPA-0, PET-MAD, PET-OMat and PET-OMATPES, relaxation in each (32 atoms): 1.9 min on 4 vCPUs (AMD EPYC)", "time_is_shared_with": ["PET-OMat", "MACE-MPA-0"]}], "the local density approximation": [{"method": "LDA", "program": "our DFT code", "notes": ["Its PAW files were made for PBE, and in tests two programs' LDA formation energies typically differed by 0.01 eV per atom, and by 0.02 in oxides."], "values": {"formation energy": -0.781}, "magnetic_order": "none", "vCPU_hours": 0.76, "longest_run": "Our DFT code, LDA single point (24 atoms, 128 k-points, spin-polarised, light settings): 43 s on 16 vCPUs (Intel Xeon)"}], "GGAs": [{"method": "BLYP", "program": "our DFT code", "values": {"formation energy": -0.377}, "magnetic_order": "none", "vCPU_hours": 1.3, "longest_run": "Our DFT code, BLYP single point (12 atoms, 256 k-points, spin-polarised, light settings): 2.9 min on 4 vCPUs (Intel Xeon)"}, {"method": "PBE", "program": "VASP 6.6.1", "values": {"formation energy": -0.516}, "magnetic_order": "none"}, {"method": "PBE", "program": "our DFT code", "values": {"formation energy": -0.525}, "magnetic_order": "none", "vCPU_hours": 0.99, "longest_run": "Our DFT code, PBE single point (24 atoms, 128 k-points, spin-polarised, light settings): 59 s on 16 vCPUs (Intel Xeon)"}, {"method": "PBEsol", "program": "our DFT code", "values": {"formation energy": -0.708}, "magnetic_order": "none", "vCPU_hours": 1.6, "longest_run": "Our DFT code, PBEsol single point (24 atoms, 128 k-points, spin-polarised, light settings): 3.1 min on 16 vCPUs (Intel Xeon)", "notes_on_the_results": {"notes": ["Its formation energy is from hcp Fe (space group P6_3/mmc, antiferromagnetic in PBEsol, unlike the real metal; PBEsol puts this form 37 meV per atom lower than bcc Fe) and orthorhombic S₈ (space group Fddd)."]}}, {"method": "PBEsol", "program": "VASP 6.6.1", "values": {"formation energy": -0.696}, "magnetic_order": "none", "notes_on_the_results": {"notes": ["Its formation energy is from hcp Fe (space group P6_3/mmc, antiferromagnetic in PBEsol, unlike the real metal; PBEsol puts this form 36 meV per atom lower than bcc Fe) and orthorhombic S₈ (space group Fddd)."]}}, {"method": "revPBE", "program": "our DFT code", "values": {"formation energy": -0.383}, "magnetic_order": "none", "vCPU_hours": 1.1, "longest_run": "Our DFT code, revPBE single point (12 atoms, 256 k-points, spin-polarised, light settings): 2.8 min on 4 vCPUs (Intel Xeon)"}, {"method": "RPBE", "program": "our DFT code", "values": {"formation energy": -0.347}, "magnetic_order": "none", "vCPU_hours": 1.2, "longest_run": "Our DFT code, RPBE single point (12 atoms, 256 k-points, spin-polarised, light settings): 2.9 min on 4 vCPUs (Intel Xeon)"}], "GGAs with dispersion forces": [{"method": "BEEF-vdW", "program": "VASP 6.6.1", "values": {"formation energy": -0.422}, "magnetic_order": "none"}, {"method": "optB88-vdW", "program": "VASP 6.6.1", "values": {"formation energy": -0.629}, "magnetic_order": "none"}, {"method": "PBE+D3", "program": "our DFT code", "values": {"formation energy": -0.691}, "magnetic_order": "none", "vCPU_hours": 1.1, "longest_run": "Our DFT code, PBE+D3 single point (24 atoms, 128 k-points, spin-polarised, light settings): 1.9 min on 16 vCPUs (Intel Xeon)"}, {"method": "rev-vdW-DF2", "program": "VASP 6.6.1", "values": {"formation energy": -0.664}, "magnetic_order": "none"}, {"method": "revPBE+D3", "program": "our DFT code", "values": {"formation energy": -0.756}, "magnetic_order": "none", "vCPU_hours": 1.5, "longest_run": "Our DFT code, revPBE+D3 single point (24 atoms, 128 k-points, spin-polarised, light settings): 2.5 min on 16 vCPUs (Intel Xeon)"}, {"method": "rVV10", "program": "VASP 6.6.1", "values": {"formation energy": -0.543}, "magnetic_order": "none"}, {"method": "vdW-DF-cx", "program": "VASP 6.6.1", "values": {"formation energy": -0.701}, "magnetic_order": "none"}, {"method": "vdW-DF2", "program": "VASP 6.6.1", "values": {"formation energy": -0.451}, "magnetic_order": "none"}, {"method": "vdW-DF3-opt2", "program": "VASP 6.6.1", "values": {"formation energy": -0.687}, "magnetic_order": "none"}, {"method": "BEEF-vdW, with its ensemble's spread", "program": "VASP 6.6.1", "relaxed_again_from": "r²SCAN", "uncertainty_of_the_calculation": {"formation energy": 0.14}, "values": {"formation energy": -0.422}}], "meta-GGAs": [{"method": "LAK", "program": "VASP 6.6.1", "values": {"formation energy": -0.361}, "magnetic_order": "antiferromagnetic"}, {"method": "MS2", "program": "VASP 6.6.1", "values": {"formation energy": -0.681}, "magnetic_order": "none"}, {"method": "OFR2", "program": "VASP 6.6.1", "notes": ["In our tests this functional took one or more elements, which it isn't run on, to energies that seem too low by over 0.1 eV per atom. A compound could do the same."], "values": {"formation energy": -0.625}, "magnetic_order": "none"}, {"method": "revTPSS", "program": "VASP 6.6.1", "notes": ["In our tests this functional took one or more elements, which it isn't run on, to energies that seem too low by over 0.1 eV per atom. A compound could do the same."], "values": {"formation energy": -0.526}, "magnetic_order": "none"}, {"method": "r²SCAN", "program": "our DFT code", "values": {"formation energy": -0.507, "cohesive energy": 4.03}, "magnetic_order": "none", "vCPU_hours": 2.1, "longest_run": "Our DFT code, r²SCAN relaxation (24 atoms, 5×5×5 k-mesh, spin-polarised, 8 steps): 2.0 min on 16 vCPUs (Intel Xeon)"}, {"method": "r²SCAN", "program": "VASP 6.6.1", "values": {"formation energy": -0.507, "cohesive energy": 4.01}, "magnetic_order": "none"}, {"method": "r²SCAN", "program": "ABINIT 10.8.3", "values": {"formation energy": -0.505}, "magnetic_order": "none"}, {"method": "r²SCAN+D3", "program": "our DFT code", "values": {"formation energy": -0.575}, "magnetic_order": "none", "vCPU_hours": 2.5, "longest_run": "Our DFT code, r²SCAN+D3 single point (24 atoms, 5×5×5 k-mesh, spin-polarised, light settings): 6.8 min on 16 vCPUs (Intel Xeon)"}, {"method": "r²SCAN+D4", "program": "our DFT code", "values": {"formation energy": -0.564}, "magnetic_order": "none", "vCPU_hours": 3.4, "longest_run": "Our DFT code, r²SCAN+D4 single point (24 atoms, 5×5×5 k-mesh, spin-polarised, light settings): 3.8 min on 16 vCPUs (Intel Xeon)"}, {"method": "r²SCAN+rVV10", "program": "our DFT code", "values": {"formation energy": -0.564, "cohesive energy": 4.26}, "magnetic_order": "none", "vCPU_hours": 2.6, "longest_run": "Our DFT code, r²SCAN+rVV10 relaxation (24 atoms, 5×5×5 k-mesh, spin-polarised, 8 steps): 2.4 min on 16 vCPUs (Intel Xeon)"}, {"method": "r²SCAN-L", "program": "VASP 6.6.1", "notes": ["In our tests this functional took one or more elements, which it isn't run on, to energies that seem too low by over 0.1 eV per atom. A compound could do the same."], "values": {"formation energy": -0.552}, "magnetic_order": "none"}], "hybrid functionals": [{"method": "B3LYP", "program": "our DFT code", "values": {"formation energy": -0.394}, "magnetic_order": "none", "vCPU_hours": 3.5, "longest_run": "Our DFT code, r²SCAN relaxation (24 atoms, 5×5×5 k-mesh, spin-polarised, 8 steps): 2.0 min on 16 vCPUs (Intel Xeon)"}, {"method": "HSE06", "program": "our DFT code", "values": {"formation energy": -0.434}, "magnetic_order": "none", "vCPU_hours": 4.4, "longest_run": "Our DFT code, HSE06 single point (12 atoms, 54 k-points, spin-polarised): 2.8 min on 16 vCPUs (Intel Xeon)"}, {"method": "HSE06+D3", "program": "our DFT code", "values": {"formation energy": -0.601}, "magnetic_order": "none", "vCPU_hours": 4.5, "longest_run": "Our DFT code, HSE06+D3 single point (12 atoms, 54 k-points, spin-polarised): 2.4 min on 16 vCPUs (Intel Xeon)"}, {"method": "HSEsol", "program": "our DFT code", "values": {"formation energy": -0.565}, "magnetic_order": "none", "vCPU_hours": 3.4, "longest_run": "Our DFT code, r²SCAN relaxation (24 atoms, 5×5×5 k-mesh, spin-polarised, 8 steps): 2.0 min on 16 vCPUs (Intel Xeon)"}, {"method": "PBE0", "program": "our DFT code", "values": {"formation energy": -0.445}, "magnetic_order": "none", "vCPU_hours": 3.6, "longest_run": "Our DFT code, PBE0 relaxation (12 atoms, 54 k-points, 5 steps): 2.4 min on 16 vCPUs (Intel Xeon)"}, {"method": "r²SCAN0", "program": "our DFT code", "values": {"formation energy": -0.418}, "magnetic_order": "none", "vCPU_hours": 8.8, "longest_run": "Our DFT code, r²SCAN0 relaxation (12 atoms, 54 k-points, spin-polarised, 6 steps): 10 min on 16 vCPUs (Intel Xeon)"}, {"method": "r²SCANh", "program": "our DFT code", "values": {"formation energy": -0.452}, "magnetic_order": "none", "vCPU_hours": 6.7, "longest_run": "Our DFT code, r²SCANh relaxation (12 atoms, 54 k-points, spin-polarised, 6 steps): 6.8 min on 16 vCPUs (Intel Xeon)"}], "the RPA": [{"method": "RPA", "program": "VASP 6.6.1", "structure_from": "r²SCAN", "uncertainty_of_the_calculation": {"formation energy": 0.03, "cohesive energy": 0.21}, "notes": ["The RPA's orbitals, r²SCAN's and not PBEsol's, were chosen here partly because they matched measured energies and volumes slightly better, in tests that may have included this crystal."], "values": {"formation energy": -0.57, "cohesive energy": 3.8}}], "quantum Monte Carlo and coupled clusters": [{"method": "diffusion Monte Carlo", "program": "QMCPACK 4.4.0; Quantum ESPRESSO 7.5", "structure_from": "r²SCAN", "uncertainty_of_the_calculation": {"cohesive energy": 0.11}, "notes": ["In our tests, compounds of V, Cr and Fe were bound too weakly, by up to 2.4 eV for each such atom, so the cohesive energy of FeS₂ may be up to 0.80 eV per atom too low, beyond its error.", "Spin–orbit coupling, which is left out, lowers the free atoms by about 0.04 eV per atom, by measured or calculated levels, so the cohesive energy of FeS₂ is too high by up to about that much, here and in a functional alike."], "values": {"cohesive energy": 3.17}}]}, "without_a_value": [{"methods": ["AM05 in VASP"], "why": "It ran, and gave no value of this that we count. Its report says: Elemental S couldn't be calculated in AM05, so there is no formation energy."}, {"methods": ["optB86b-vdW in VASP"], "why": "It ran, and gave no value of this that we count. Its report says: Elemental Fe couldn't be calculated in optB86b-vdW, so there is no formation energy."}, {"methods": ["PBE+U in our DFT code"], "why": "It ran, and gave no value of this that we count."}, {"methods": ["SCAN in VASP"], "why": "Our set-up doesn't run it."}, {"methods": ["AFQMC on cohesion, on r²SCAN in our DFT code"], "why": "Our set-up doesn't run it: The RPA that corrects AFQMC could outlast the 20 hours that a run is given here. That limit goes by the cell's volume and electrons, the number of its symmetry operations, and an estimate of its k-mesh, which changes in steps, so that a slightly larger cell can be within it. It is reached sooner with the d shell of Fe."}]}